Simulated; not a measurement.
{"formula": "Pd5S2", "space_group": "C2/c", "property": "surface energy and work function", "of": {"face": "(2 0 -1)", "termination": "S, with Pd at 0.25 Å beneath it as cut"}, "method": {"name": "r²SCAN on a slab", "program": "dft", "known_error": "In our r²SCAN tests, work functions were 0.2 eV too low on average and up to 0.7 (37 faces of 16 crystals), and five elements' mean surface energies within 21% of measurement; compounds' are untested."}, "notes": ["The surface stress is rough: in our test on one face of a metal, it went from 0.8 to 1.9 N/m with the mesh and the thickness.", "The cut breaks 21.3 Pd–Pd (2.82 to 2.98 Å) and 12.8 Pd–S (2.33 to 2.63 Å) bonds per nm², for the two new faces together.", "The slab is bare and stoichiometric. A learned potential (PET-OMat) chose its cut and starting positions, from which r²SCAN relaxed it. A reconstruction may have been missed, and no other thickness was tried."], "values": {"surface_energy_J_per_m2": 0.73, "work_function_eV": 5.15, "tensile_surface_stress_averaged_over_directions_N_per_m": 2.3, "outer_atoms_move_out_from_slab_middle_A": {"S": 0.04}}, "structure": {"cell": {"a": 13.492, "b": 5.828, "c": 5.487, "beta": 98.43}, "sites": [["Pd", "4e", 0, 0.137, 0.25], ["Pd", "8f", 0.0995, 0.4424, 0.9295], ["Pd", "8f", 0.2196, 0.1331, 0.2648], ["S", "8f", 0.1183, 0.1838, 0.6163]], "relaxed_in": "r²SCAN", "starting_structure": "a calculated one from the Alexandria database", "slab": {"atoms": 42, "thickness_A": 13.6, "surface_cell": {"a": 5.83, "b": 8.56, "gamma": 109.9}}}, "ground_state": {"method": "r²SCAN", "program": "dft", "energy_above_hull_meV_per_atom": 59, "magnetic_order": "none"}, "notes_on_the_results": {"notes": ["Relaxing forms new Pd–S bonds of 2.35 Å in place of severed ones."]}, "run_times": {"this_property": ["The learned potential PET-OMat, first guess at the structure, which DFT may not use (14 atoms): 10 s on 4 vCPUs (AMD EPYC).", "The learned potential PET-OMat, screening and relaxations of candidate slabs, 4 runs (at most 112 atoms): from 48 s (1 face) to 5.5 min (14 faces) on 16 vCPUs, summing to 9.8 min.", "r²SCAN relaxation in a fixed cell, 2 runs (35 k-points, cell with vacuum): 58 s (28 atoms, 5 steps) and 2.7 min (42 atoms, 9 steps) on 16 vCPUs (Intel Xeon).", "r²SCAN single point, 3 runs: from 39 s (28 atoms, 80 k-points, cell with vacuum) to 1.9 min (42 atoms, 70 k-points, cell with vacuum) on 16 vCPUs, summing to 4.5 min.", "r²SCAN single point (14 atoms, 1,050 k-points): 5 s on one H100 GPU.", "r²SCAN single point, 2 runs: 91 s (56 atoms, 49 k-points, cell with vacuum) and 1.7 min (28 atoms, 490 k-points) on 16 vCPUs (AMD EPYC).", "r²SCAN relaxation in a fixed cell (56 atoms, 25 k-points, cell with vacuum, 7 steps): 2.5 min on 16 vCPUs (Intel Xeon).", "Together these used 6.3 vCPU-hours and 5 s of an H100.", "These runs were for 3 cuts of its faces together."]}}